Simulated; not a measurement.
{"formula": "Ni8Ge", "space_group": "I4/mmm", "property": "phonon-limited electrical resistivity", "method": {"name": "Harmonic phonons and their coupling to each spin's electrons by linear response in PBEsol, without spin–orbit coupling, and then the Boltzmann equation with the spins held in the ground state's order, whose result our own script scales to the converged plasma energies", "program": "dft", "known_error": "It leaves out magnons and disorder of the spins, and in our tests it gave 0.24 to 0.79 times the measured resistivities of seven magnets that are ordered at 300 K, and Fe's current a polarisation of 21%, against 77% measured in a film (arXiv:2412.20531)."}, "notes": ["The mesh of phonons stands for a supercell 15 Å wide.", "The current is shared between the spins by Ziman's formula, as if only phonons scattered, and no collision flipped a spin.", "Magnons and disorder of the spins are left out. They add to the resistivity and mix the two spins' currents, the more so the nearer the ordering temperature is, which isn't calculated here.", "A magnet's phonons are interpolated plainly, with no correction from the mesh for the Fermi surface, which can put λ a fifth or more off.", "These numbers are for spins that are held in order, which can itself make directions differ. If the real crystal orders only below 300 K, or not at all, then at 300 K its current isn't polarised, and any disordered moments may scatter more than the phonons do.", "It's in PBEsol since we don't run r²SCAN's linear response on magnets.", "The remaining notes are on the crystal's structure and ground state.", "r²SCAN can give a metal moments that are too large, or that the real one lacks, and can choose the wrong order."], "caution": "Some of these results are doubtful; see the notes after them.", "structure": {"cell": {"a": 7.414, "c": 3.525}, "sites": [["Ni", "8h", 0.3329, 0.3329, 0], ["Ni", "8i", 0.3353, 0, 0], ["Ge", "2a", 0, 0, 0]], "relaxed_in": "r²SCAN", "starting_structure": "a calculated one from the Alexandria database"}, "values": {"resistivity_300K_microohm_cm": 5.0, "current_weighted_mean_free_path_300K_nm": 23, "currents_spin_polarisation_towards_the_majority_percent": 59, "largest_size_of_that_polarisation_along_any_direction_percent": 61, "carriers_by_spin": {"majority": {"plasma_energy_eV": 4.0, "states_at_fermi_level_per_eV_per_atom": 0.27, "electron_phonon_coupling_lambda": 0.087, "transport_electron_phonon_coupling": 0.1}, "minority": {"plasma_energy_eV": 3.2, "states_at_fermi_level_per_eV_per_atom": 0.84, "electron_phonon_coupling_lambda": 0.23, "transport_electron_phonon_coupling": 0.24}}}, "ground_state": {"method": "r²SCAN", "program": "dft", "energy_above_hull_meV_per_atom": 35, "magnetic_order": "ferromagnetic"}, "notes_on_the_results": {"notes": ["The values aren't for the structure given, but for the one to which it relaxes again in PBEsol, where its volume is 1.5% smaller. The moments within its atoms' spheres are 38% below the ground state's, and its net moment is 2.65 μB per formula unit, against the ground state's 4.16.", "Any mean free path isn't scaled to the converged plasma energies, and its convergence wasn't checked. With an eighth of the points on the mesh for the Fermi surface, the resistivity differs by 4%. For a spin that carries much of the current, the density of states on the mesh for the Fermi surface is 3% below the converged one, so λ is probably about as much too low. The phonons' own mesh wasn't refined."]}, "run_times": {"this_property": ["PBEsol single point, 2 runs (9 atoms, spin-polarised): 5 s (81 k-points) and 27 s (1,029 k-points) on 4 vCPUs (Intel Xeon).", "PBEsol relaxation (9 atoms, 375 k-points, spin-polarised, 6 steps): 19 s on 4 vCPUs (Intel Xeon).", "PBEsol DFPT electron–phonon coupling with its ground state and Boltzmann resistivity (9 atoms, 192 k-points, 24-point q-mesh, 5,184-point fine k- and q-mesh, spin-polarised): 84 min on 60 vCPUs (Intel Xeon).", "Together these used 84 vCPU-hours."]}}